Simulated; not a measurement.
{"formula": "Sr2LaRh", "space_group": "P4/nmm", "property": "electric field gradients and quadrupole couplings", "method": {"name": "r²SCAN", "program": "dft", "known_error": "In our tests on 74 crystals, 83 quadrupole couplings of various elements lay typically 10% from the measured ones, and within 25% four times in five, though small ones can be far off."}, "notes": ["The gradients are for atoms at rest. Vzz is the tensor's principal value of largest size. A coupling is the size of eQVzz/h, for the isotope's tabulated quadrupole moment Q (Stone, IAEA, INDC(NDS)-0833, 2021). A site's number counts its element's sites in the structure's order."], "caution": "Some of these results are doubtful; see the notes after them.", "values": {"sites": {"Sr1": {"Vzz_1e21_V_per_m2": -0.64, "asymmetry": 0.0, "isotope": "87Sr", "quadrupole_coupling_size_MHz": 4.72, "highest_NQR_line_MHz": 0.786}, "Sr2": {"Vzz_1e21_V_per_m2": -3.95, "asymmetry": 0.0, "isotope": "87Sr", "quadrupole_coupling_size_MHz": 29.1, "highest_NQR_line_MHz": 4.85}, "La": {"Vzz_1e21_V_per_m2": 3.27, "asymmetry": 0.0, "Vzz_axis": "along c (towards a neighbouring Rh)", "isotope": "139La", "quadrupole_coupling_size_MHz": 16.3, "highest_NQR_line_MHz": 3.49}, "Rh": {"Vzz_1e21_V_per_m2": 0.78, "asymmetry": 0.0}}}, "structure": {"origin_choice": 2, "cell": {"a": 4.131, "c": 18.657}, "sites": [["Sr", "2c", 0.25, 0.25, 0.086], ["Sr", "2c", 0.25, 0.25, 0.7394], ["La", "2c", 0.25, 0.25, 0.4264], ["Rh", "2c", 0.25, 0.25, 0.5829]], "relaxed_in": "r²SCAN", "starting_structure": "a calculated one from the Alexandria database"}, "ground_state": {"method": "r²SCAN", "program": "dft", "energy_above_hull_meV_per_atom": 52, "magnetic_order": "none"}, "notes_on_the_results": {"notes": ["At Sr1, Sr2 and Rh, a coarser mesh of k-points may change the gradient by up to a quarter, or by 0.04 × 10²¹ V/m² where it is small."]}, "run_times": {"this_property": ["r²SCAN single point with electric field gradients (8 atoms, 1,176 k-points): 15 s on 16 vCPUs (AMD EPYC).", "r²SCAN single point with electric field gradients (8 atoms, 576 k-points): 34 s on 4 vCPUs (AMD EPYC).", "Together these used 6.3 vCPU-minutes."]}}